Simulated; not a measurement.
{"formula": "BaV2O6", "space_group": "C2/m", "property": "electronic permittivity and Born charges", "method": {"name": "HSE06 perturbation theory, with the ions held, on the structure from r²SCAN", "program": "dft", "known_error": "In our tests of HSE06 on 19 crystals without moments, the electronic permittivity was typically 2% from the measured one, and at worst 35% too low."}, "notes": ["The indices and the reflectance, at normal incidence, hold well below the gap and above the vibrations, and the polarisability is by Clausius and Mossotti's relation. A single permittivity is a mean over directions, and the single index and the reflectance follow from the mean electronic permittivity. The principal indices are listed lowest first, and the birefringence is their spread.", "Tensors have x along a and y in the plane of a and b, and a Born tensor is that of the atom at its site's listed position, with a row for each direction of the field. An element's sites are numbered in the structure's order.", "The structure's stability wasn't tested in HSE06.", "The remaining notes are on the crystal's structure and ground state.", "In our tests on thirteen oxides of pentavalent V, the gap in r²SCAN was from 13% narrower than the measured one to 30% wider, and more often wider."], "caution": "Some of these results are doubtful; see the notes after them.", "structure": {"cell": {"a": 11.027, "b": 3.754, "c": 7.477, "beta": 102.52}, "sites": [["Ba", "2a", 0, 0, 0], ["V", "4i", 0.2341, 0, 0.6564], ["O", "4i", 0.0984, 0, 0.7062], ["O", "4i", 0.2485, 0, 0.4015], ["O", "4i", 0.3436, 0, 0.8507]], "relaxed_in": "r²SCAN", "starting_structure": "a guess, made by putting other elements into another crystal's structure, and relaxing or resizing it with learned potentials"}, "values": {"electronic_permittivity": 3.34, "refractive_index": 1.83, "principal_refractive_indices": [1.762, 1.832, 1.886], "birefringence": 0.124, "reflectance_below_the_gap": 0.086, "electronic_polarisability_Å3_per_formula_unit": 15.8, "electronic_permittivity_tensor": [[3.13, 0, 0.08], [0, 3.56, 0], [0.08, 0, 3.33]], "born_charges_e": [{"site": "Ba", "mean": 3.09, "tensor": [[3.37, 0, -0.37], [0, 2.57, 0], [0.62, 0, 3.33]]}, {"site": "V", "mean": 4.24, "tensor": [[3.44, 0, 0.51], [0, 5.45, 0], [-0.08, 0, 3.82]]}, {"site": "O1", "mean": -1.5, "tensor": [[-2.82, 0, 0.88], [0, -0.77, 0], [0.87, 0, -0.93]]}, {"site": "O2", "mean": -2.28, "tensor": [[-0.53, 0, 0.25], [0, -4.41, 0], [0.5, 0, -1.91]]}, {"site": "O3", "mean": -2.0, "tensor": [[-1.78, 0, -1.45], [0, -1.56, 0], [-1.61, 0, -2.65]]}]}, "ground_state": {"method": "r²SCAN", "program": "dft", "energy_above_hull_meV_per_atom": 72, "magnetic_order": "none"}, "notes_on_the_results": {"notes": ["Those differ slightly, which adds to the error of any difference between the runs, and can by itself fail a check.", "The field's first k-mesh was too coarse, so HSE06's response is from a finer one.", "The remaining notes are on the crystal's structure and ground state.", "The crystal lies 72 meV per atom above another structure of this formula, one from the Materials Project in space group C222."]}, "run_times": {"this_property": ["HSE06 single point (9 atoms, 16 k-points): 5 s on 16 vCPUs (AMD EPYC).", "HSE06 DFPT permittivity and Born charges with their ground state (9 atoms, 16 k-points): 3.5 min on 16 vCPUs (Intel Xeon).", "HSE06 DFPT permittivity and Born charges with their ground state (9 atoms, 81 k-points, further k-points of its own for the field's response): 1.7 min on 16 vCPUs (Intel Xeon).", "Together these used 84 vCPU-minutes."]}}